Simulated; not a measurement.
{"formula": "La4Pd5Cu2", "space_group": "P2/m", "property": "Bader charges", "method": {"name": "r²SCAN, with Bader's analysis of the density", "program": "our DFT code", "known_error": "In our tests on over 100 crystals, our DFT code's and VASP's mean charges of an element differed by 0.01 e in the median, and by about 0.3 e at most, in perchlorates, where our DFT code's match a calculation with all the electrons."}, "notes": ["Sites are numbered by element in the order of the structure's list, and are given only where an element's atoms differ by 0.05 e or more.", "A Bader charge is not an oxidation state: in a salt it's usually smaller, and in an alloy it also counts how the atoms share the space.", "Our own script averages the atoms' charges, and gives any maximum of the density on a bond between two like atoms of a non-metal or metalloid to those atoms.", "Electrons between the atoms, as in an electride, count as an atom's unless the density has a maximum there."], "structure": {"cell": {"a": 7.229, "b": 4.025, "c": 8.387, "beta": 90.58}, "sites": [["La", "2m", 0.238, 0, 0.6236], ["La", "2m", 0.2624, 0, 0.1229], ["Pd", "1b", 0, 0.5, 0], ["Pd", "2n", 0.0613, 0.5, 0.337], ["Pd", "2n", 0.365, 0.5, 0.8687], ["Cu", "2n", 0.4179, 0.5, 0.3753]], "relaxed_in": "r²SCAN", "starting_structure": "a calculated one from the Alexandria database"}, "values": {"mean_charges_e": {"La": 1.5, "Pd": -0.97, "Cu": -0.57}, "charges_of_unlike_sites_e": {"Pd1": -0.83, "Pd2": -1.0, "Pd3": -1.01}, "mean_basin_volumes_Å3": {"La": 21.8, "Pd": 23.8, "Cu": 18.9}}, "ground_state": {"method": "r²SCAN", "program": "our DFT code", "energy_above_hull_meV_per_atom": 20, "magnetic_order": "none"}, "run_times": {"this_property": ["Our DFT code, r²SCAN single point with Bader charges (11 atoms, 360 k-points): 24 s on 16 vCPUs (AMD EPYC)."]}}